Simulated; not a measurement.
{"formula": "VCu2Zn3", "space_group": "P4/mmm", "property": "electric field gradients and quadrupole couplings", "method": {"name": "r²SCAN", "program": "dft", "known_error": "In our tests on 74 crystals, none a known magnet or with a U, 83 quadrupole couplings lay typically 10% from the measured ones, but small ones can be far off, and in four salts with nearly degenerate d orbitals Fe's Mössbauer splittings were mostly 1.6 to 3 times too large."}, "notes": ["The gradients are for atoms at rest. Vzz is the tensor's principal value of largest size. A coupling is the size of eQVzz/h, for the isotope's tabulated quadrupole moment Q (Stone, IAEA, INDC(NDS)-0833, 2021). A site's number counts its element's sites in the structure's order.", "The gradients are those of the magnetic state, whose order, uneven filling of the orbitals or slight distortion can give a site a gradient or an asymmetry that the structure's symmetry forbids. Where it makes a site's atoms differ, the largest is given. An NQR line leaves out the hyperfine field of that order, which would split it."], "caution": "Some of these results are doubtful; see the notes after them.", "values": {"sites": {"V": {"Vzz_1e21_V_per_m2": 0.14, "asymmetry": 0.0, "isotope": "51V", "quadrupole_coupling_size_MHz": 0.176, "highest_NQR_line_MHz": 0.038}, "Cu": {"Vzz_1e21_V_per_m2": 1.82, "asymmetry": 0.0, "Vzz_axis": "along c", "isotope": "63Cu", "quadrupole_coupling_size_MHz": 9.68, "highest_NQR_line_MHz": 4.84}, "Zn1": {"Vzz_1e21_V_per_m2": null}, "Zn2": {"Vzz_1e21_V_per_m2": -2.43, "asymmetry": 0.0, "isotope": "67Zn", "quadrupole_coupling_size_MHz": 7.17, "highest_NQR_line_MHz": 2.15}}}, "structure": {"cell": {"a": 2.675, "c": 10.84}, "sites": [["V", "1a", 0, 0, 0], ["Cu", "2g", 0, 0, 0.3414], ["Zn", "1d", 0.5, 0.5, 0.5], ["Zn", "2h", 0.5, 0.5, 0.181]], "relaxed_in": "r²SCAN", "starting_structure": "a calculated one from the Alexandria database"}, "ground_state": {"method": "r²SCAN", "program": "dft", "energy_above_hull_meV_per_atom": 0, "magnetic_order": "antiferromagnetic"}, "notes_on_the_results": {"notes": ["In 10²¹ V/m², Vzz comes out as −0.09 (asymmetry 0.00) at Zn1. That isn't given as a value, since it changes much with the k-points.", "By Löwdin's projections, Cu's d orbitals hold 9.82 electrons, and dxy + dx²−y² − (dxz + dyz)/2 − dz² is 0.00, with z along the axis of Vzz. These counts move charge from anions to cations, so they compare only between sites with like neighbours, and to about 0.03 electron. A positive imbalance makes Vzz more positive, but uneven p orbitals, which aren't counted, often outweigh it.", "At V and Zn2, a coarser mesh of k-points may change the gradient by up to a quarter, or by 0.04 × 10²¹ V/m² where it is small.", "The remaining notes are on the crystal's structure and ground state.", "Only some starts reach its moments, and DFT often gives such a metal moments that the real one lacks, so this one's may not be real."]}, "run_times": {"this_property": ["r²SCAN single point with electric field gradients, 2 runs (12 atoms, spin-polarised): 17 s (588 k-points) and 31 s (1,152 k-points) on 16 vCPUs (AMD EPYC).", "r²SCAN single point (12 atoms, 588 k-points, spin-polarised): 20 s on 16 vCPUs (AMD EPYC).", "Together these used 18 vCPU-minutes."]}}